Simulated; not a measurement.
{"formula": "DyHoCBr2", "space_group": "P3m1", "property": "refractive index and optical absorption", "method": {"name": "r²SCAN+rVV10 by independent particles, moved to HSE06's gap, without excitons, local fields, phonons or spin–orbit coupling", "program": "our DFT code", "known_error": "We have no test with 4f electrons held in the core, and in our tests on 54 other crystals with direct gaps over 1.2 eV, it missed the refractive index measured below the gap by 3% on average."}, "notes": ["Local fields would lower the index and the absorption most for light polarised perpendicular to its layers. In our tests on four layered semiconductors, that index less the one within the layers was 0.2 to 0.6 too high, so a large birefringence may be half the real one, and a small one many times too small or of the wrong sign. The 4f electrons of Dy and Ho are held in the core, so every transition from or to them is missing, and the real crystal can absorb light below these onsets.", "The onsets share the error of HSE06's gap. In our tests on six semiconductors with 4f electrons in the core, HSE06's gap was narrower than the measured one, mostly an edge of absorption, by 0.35 eV on average and by up to 0.6.", "The remaining notes are on the crystal's structure and ground state.", "Dy and Ho are calculated as trivalent, with their 4f electrons held in the core, so those moments and levels are left out. Their PAW files are pslibrary's, regenerated with an added f projector that was set by agreement with VASP.", "Dy is really divalent in salts such as its diiodide, but is held trivalent here. So this crystal may really lie above a mixture that holds Dy²⁺."], "caution": "The crystal's structure or ground state is in some doubt; see the notes after the results.", "values": {"refractive_index_at_long_wavelengths": 2.64, "electronic_permittivity": 6.96, "refractive_index_at_589_nm": 2.46, "refractive_index_at_589_nm_by_polarisation": {"across c": 2.44, "along c": 2.62}, "birefringence_at_long_wavelengths": 0.331, "birefringence_at_589_nm": 0.183, "abbe_number": null, "onset_of_direct_absorption_at_1_per_μm_eV": 1.56, "onset_above_band_gap_eV": 0.09, "onset_of_direct_absorption_at_10_per_μm_eV": 1.59, "direct_absorption_at_589_nm_per_μm": 18, "efficiency_of_an_ideal_solar_cell_0.5_μm_thick_by_direct_absorption_percent": 29.0}, "structure": {"cell": {"a": 3.726, "c": 9.698}, "sites": [["Dy", "1a", 0, 0, 0], ["Ho", "1b", "1/3", "2/3", 0.2729], ["C", "1c", "2/3", "1/3", 0.1372], ["Br", "1a", 0, 0, 0.4693], ["Br", "1b", "1/3", "2/3", 0.8017]], "relaxed_in": "r²SCAN+rVV10", "starting_structure": "a calculated one from the Open Quantum Materials Database"}, "ground_state": {"method": "r²SCAN+rVV10", "program": "our DFT code", "energy_above_hull_meV_per_atom": 0, "magnetic_order_without_4f_moments": "none"}, "notes_on_the_results": {"notes": ["Every transition is moved up by 0.46 eV, which makes the least direct gap 1.56 eV, as in HSE06. The band gap in HSE06 is 1.47 eV, and without phonons nothing is absorbed between the two.", "The transition across r²SCAN+rVV10's least direct gap, at M, is allowed: its Kane energy 2|p|²/m is 1.11 eV, as a mean over polarisations (1.7 across c and 0.00 along c).", "Some polarisation reaches 1 per μm at 1.56 eV, and at 1.77 eV all of them do, a spread of 0.21 eV. By axis, it is first reached at 1.56 eV across c and 1.77 eV along c.", "Up to 9 eV, the mean ε₂, smoothed by 0.1 eV, has 5 peaks, of which the lowest in energy and the most prominent are 5.9 at 1.8 eV, 4.0 at 3.1 eV, 5.6 at 6.1 eV and 8.4 at 7.8 eV.", "Light of 589 nm lies above the direct gap, so the index there is the real part of a complex one, which we haven't tested and which can change fast with the wavelength. The mean index doesn't rise from 656 nm to 486, where it is 2.72 and 2.37, so it has no Abbe number.", "Sunlight (AM1.5G) offers 29.9 mA/cm² above the band gap of 1.47 eV, of which a film 500 nm thick on a mirror, with no reflection at its front, absorbs 26.8 by direct transitions. With only the radiative loss of a perfect absorber with that gap, a film's efficiency would be 29.0%.", "The remaining notes are on the crystal's structure and ground state.", "At its size, the gap in r²SCAN+rVV10 is typically 20 to 40% too narrow, by our tests, and can be under half the real one."]}, "run_times": {"this_property": ["Our DFT code, HSE06 single point with band energies (5 atoms, 144 k-points, bands at 4 k-points): 58 s on 16 vCPUs (Intel Xeon).", "Our DFT code, r²SCAN+rVV10 single point with independent-particle optics (5 atoms, 144 k-points, 53 bands, k·p interpolation between the k-points): 31 s on 4 vCPUs (Intel Xeon).", "Our DFT code, r²SCAN+rVV10 single point with independent-particle optics (5 atoms, 144 k-points, 1 k-point for the optics, 19 empty bands): 29 s on 4 vCPUs (Intel Xeon).", "Together these used 19 vCPU-minutes."]}}